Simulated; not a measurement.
{"formula": "YAgZnGa2", "space_group": "I-4m2", "property": "orbital make-up of the electronic states", "method": {"name": "r²SCAN, with Löwdin's projections of the states", "program": "our DFT code", "known_error": "In our tests on 61 crystals, our DFT code and VASP agreed within 0.05 eV on a centre and 1 point on a share nine times in ten, but another choice of orbitals often changes a share by 10 to 60% of itself, and typically moves a centre by 0.1 eV, or by 0.3 for an early metal's d and 0.7 for a metal's p."}, "notes": ["Our DFT code projects the states on free atoms' orbitals, made orthogonal by Löwdin's method, and our own script averages over energy, so counts and shares are approximate.", "A shell's centre is the mean energy of the middle 80% of its filled states, over all its element's atoms, and its marks are the means around their 10% and 90% points. Its count includes its share of the bonds, so a formally empty shell has one too.", "In our tests against measurement (in arXiv:1505.05245 and arXiv:2007.11150), r²SCAN put the d states of Zn and Cd 1.6 to 3.2 eV too high.", "Energies are from the Fermi level, and states are counted down to −12 eV, or −17 for Y 4d, Zn 3d, Ga 4s and Ga 4p. A shell may have gaps between its marks, so its centre is a mean and needn't be a level. Weight in a distant band can pull a mark far out, and the centre too.", "Densities of states are of both spins, and are converged to about 5%, except beside narrow peaks and in dips. Those at the Fermi level are averaged over about 0.1 eV, so beside a steep edge they take in its tail.", "The rest of the states lies in shells that aren't named, such as most elements' outer s, or in no orbital, as between the atoms. Most metals' empty p shells aren't projected on, so their neighbours' counts and shares take in part of that weight.", "The d shell of Y is wide enough to take in part of the neighbours' states, so its weight in the filled states and at the Fermi level can be too high."], "structure": {"cell": {"a": 4.167, "c": 10.808}, "sites": [["Y", "2a", 0, 0, 0], ["Ag", "2c", 0, 0.5, 0.25], ["Zn", "2d", 0, 0.5, 0.75], ["Ga", "4e", 0, 0, 0.3888]], "relaxed_in": "r²SCAN", "starting_structure": "a calculated one from the Alexandria database"}, "values": {"filled_shells": {"Y 4d": {"electrons_per_atom": 2.1, "centre_eV": -2.14, "lower_mark_eV": -7.0, "upper_mark_eV": -0.3}, "Ag 4d": {"electrons_per_atom": 9.7, "centre_eV": -5.39, "lower_mark_eV": -6.3, "upper_mark_eV": -4.2}, "Zn 3d": {"electrons_per_atom": 9.9, "centre_eV": -7.48, "lower_mark_eV": -7.8, "upper_mark_eV": -7.0}, "Ga 4s": {"electrons_per_atom": 1.2, "centre_eV": -6.94, "lower_mark_eV": -9.1, "upper_mark_eV": -2.1}, "Ga 4p": {"electrons_per_atom": 2.8, "centre_eV": -2.81, "lower_mark_eV": -6.8, "upper_mark_eV": -0.6}}, "states_at_the_fermi_level_per_eV_per_atom": 0.33, "mean_states_per_eV_per_atom_in_ranges_from_the_fermi_level": {"−1.5 to 0 eV": 0.48, "−0.3 to 0 eV": 0.36, "0 to 0.3 eV": 0.3, "0 to 1.5 eV": 0.24}, "shares_at_the_fermi_level_percent": {"Y 4d": 40, "Ga 4p": 40, "Ga 4s": 4, "Ag 4d": 4, "Zn 3d": 1, "the rest": 11}, "states_at_the_fermi_level_per_eV_per_atom_of_its_element": {"Y 4d": 0.66, "Ag 4d": 0.062, "Zn 3d": 0.012, "Ga 4s": 0.036, "Ga 4p": 0.32}}, "ground_state": {"method": "r²SCAN", "program": "our DFT code", "energy_above_hull_meV_per_atom": 30, "magnetic_order": "none"}, "notes_on_the_results": {"notes": ["Within 1.5 eV of the Fermi level the density of states, per eV and atom and averaged over about 0.1 eV, is highest (0.57) at −0.75 eV. It stays above half of that from −2.83 to +0.23 eV, which reaches beyond those 1.5 eV. Within 1.5 eV of the Fermi level it is lowest (0.18) at +0.90 eV."]}, "run_times": {"this_property": ["Our DFT code, r²SCAN single point with density of states (5 atoms, 9×9×9 k-mesh, 17×17×17 k-mesh for the density of states): 60 s on 4 vCPUs (AMD EPYC)."]}}